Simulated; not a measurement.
{"formula": "KSi2BO6", "space_group": "P2_12_12_1", "property": "refractive index and optical absorption", "method": {"name": "r²SCAN by independent particles, moved to HSE06's gap, without excitons, local fields, phonons or spin–orbit coupling", "program": "dft", "known_error": "In our tests on 54 crystals with direct gaps over 1.2 eV, it missed the refractive index measured below the gap by 3% on average, while Abbe numbers were about a quarter too high, and absorption near the edge was often only half the measured."}, "notes": ["The onsets share the error of HSE06's gap. In our tests on 19 crystals other than halides to which it gave over 6 eV, HSE06 missed the measured gap, mostly an edge of absorption, by 0.65 eV on average, and was usually too narrow.", "The remaining notes are on the crystal's structure and ground state.", "The gap in r²SCAN is typically 20 to 30% too narrow, by our tests."], "values": {"refractive_index_at_long_wavelengths": 1.55, "electronic_permittivity": 2.41, "refractive_index_at_589_nm": 1.56, "birefringence_at_long_wavelengths": 0.001, "birefringence_at_589_nm": 0.001, "abbe_number": 92, "onset_of_direct_absorption_at_1_per_μm_eV": 8.42, "onset_above_band_gap_eV": 1.07, "onset_of_direct_absorption_at_10_per_μm_eV": 9.24, "direct_absorption_at_589_nm_per_μm": 0, "efficiency_of_an_ideal_solar_cell_0.5_μm_thick_by_direct_absorption_percent": 0.0}, "measured": ["Measured: refractive index 1.561 (at 589 nm, least principal value, immersion).", "Measured: refractive index 1.563 (at 589 nm, middle principal value, immersion).", "Measured: refractive index 1.564 (at 589 nm, greatest principal value, immersion)."], "structure": {"cell": {"a": 4.705, "b": 9.96, "c": 10.445}, "sites": [["K", "4a", 0.2004, 0.0332, 0.3112], ["Si", "4a", 0.2134, 0.3915, 0.4349], ["Si", "4a", 0.2339, 0.3016, 0.9244], ["B", "4a", 0.2101, 0.2315, 0.6572], ["O", "4a", 0.0136, 0.3043, 0.3408], ["O", "4a", 0.0245, 0.8046, 0.472], ["O", "4a", 0.0454, 0.12, 0.6035], ["O", "4a", 0.1117, 0.255, 0.7891], ["O", "4a", 0.1234, 0.5502, 0.4197], ["O", "4a", 0.1663, 0.357, 0.5851]], "relaxed_in": "r²SCAN", "starting_structure": "a measured one from the Crystallography Open Database"}, "ground_state": {"method": "r²SCAN", "program": "dft", "energy_above_hull_meV_per_atom": 0, "magnetic_order": "none"}, "notes_on_the_results": {"notes": ["Every transition is moved up by 1.16 eV, which makes the least direct gap 7.38 eV, as in HSE06. The band gap in HSE06 is 7.34 eV, and without phonons nothing is absorbed between the two.", "The transition across r²SCAN's least direct gap, at Γ, is weak: its Kane energy 2|p|²/m is 0.03 eV, as a mean over polarisations (0.00 along a, 0.08 along b and 0.00 along c). The first transition at that point whose mean Kane energy is 1 eV or more lies 1.39 eV higher.", "Direct absorption that is under 1 per μm, but can still matter in a thick piece, begins at the least direct gap of 7.38 eV.", "The polarisations' onsets lie close together: their spread, from where one reaches 1 per μm to where all do, is 0.02 eV.", "Up to 14 eV, the mean ε₂, smoothed, has a peak of 2.8 at 11.7 eV."]}, "run_times": {"this_property": ["HSE06 single point with band energies (40 atoms, 12 k-points, bands at 5 k-points): 70 s on 16 vCPUs (AMD EPYC).", "r²SCAN single point with independent-particle optics, 2 runs (40 atoms, 32 k-points): 54 s (1 k-point for the optics, 77 empty bands) and 23 min (117 empty bands) on 4 vCPUs (AMD EPYC).", "Together these used 1.9 vCPU-hours."]}}